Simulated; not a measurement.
{"formula": "KTl2TaSe4", "space_group": "I-42m", "property": "refractive index and optical absorption", "method": {"name": "r²SCAN+rVV10 by independent particles, moved to HSE06's gap, without excitons, local fields, phonons or spin–orbit coupling", "program": "dft", "known_error": "In our tests on 54 crystals with direct gaps over 1.2 eV, it missed the refractive index measured below the gap by 3% on average, while Abbe numbers were about a quarter too high, and absorption near the edge was often only half the measured."}, "notes": ["If p, d or f levels of Tl form a band edge, spin–orbit coupling mixes them, which can brighten a weak or forbidden transition, though not one that parity forbids, and can shrink the spread between polarisations.", "The onsets share the error of HSE06's gap. In our tests on 56 compounds of Tl, Pb or Bi, HSE06 without spin–orbit coupling missed the measured gap by 0.5 eV on average, and was usually too wide.", "Coordinates of k are in the reciprocal axes of the conventional cell.", "The remaining notes are on the crystal's structure and ground state.", "The gap in r²SCAN+rVV10 is typically 20 to 30% too narrow, by our tests.", "With spin–orbit coupling a gap in r²SCAN+rVV10 is usually too narrow, so it needn't be nearer the real one than the gap without."], "caution": "Some of these results are doubtful; see the notes after them.", "structure": {"cell": {"a": 7.874, "c": 7.923}, "sites": [["K", "2a", 0, 0, 0], ["Tl", "4c", 0, 0.5, 0], ["Ta", "2b", 0, 0, 0.5], ["Se", "8i", 0.1792, 0.1792, 0.331]], "relaxed_in": "r²SCAN+rVV10", "starting_structure": "a calculated one from the Open Quantum Materials Database"}, "values": {"refractive_index_at_long_wavelengths": 2.56, "electronic_permittivity": 6.53, "refractive_index_at_589_nm": 2.8, "refractive_index_at_589_nm_by_polarisation": {"across c": 2.88, "along c": 2.62}, "birefringence_at_long_wavelengths": 0.197, "birefringence_at_589_nm": 0.259, "abbe_number": 7.6, "onset_of_direct_absorption_at_1_per_μm_eV": 2.99, "onset_above_band_gap_eV": 0.18, "onset_of_direct_absorption_at_10_per_μm_eV": 3.22, "direct_absorption_at_589_nm_per_μm": 0, "efficiency_of_an_ideal_solar_cell_0.5_μm_thick_by_direct_absorption_percent": 4.6}, "ground_state": {"method": "r²SCAN+rVV10", "program": "dft", "energy_above_hull_meV_per_atom": 0, "magnetic_order": "none"}, "notes_on_the_results": {"notes": ["Every transition is moved up by 0.45 eV, which makes the least direct gap 2.89 eV, as in HSE06. The band gap in HSE06 is 2.81 eV, and without phonons nothing is absorbed between the two.", "The transition across r²SCAN+rVV10's least direct gap, at the zone-boundary point k = (0.5, 0.5, 0), is weak: its Kane energy 2|p|²/m is 0.22 eV, as a mean over polarisations (0.33 across c and 0.00 along c). The first transition at that point whose mean Kane energy is 1 eV or more lies 0.44 eV higher.", "Some polarisation reaches 1 per μm at 2.96 eV, and at 3.15 eV all of them do, a spread of 0.19 eV. By axis, it is first reached at 2.96 eV across c and 3.15 eV along c.", "Up to 10 eV, the mean ε₂, smoothed by 0.1 eV, has peaks of 12 at 3.8 eV and 10 at 5.0 eV.", "Sunlight (AM1.5G) offers 3.1 mA/cm² above the band gap of 2.81 eV, of which a film 500 nm thick on a mirror, with no reflection at its front, absorbs 2.0 by direct transitions. With only the radiative loss of a perfect absorber with that gap, a film's efficiency would be 4.6%.", "Spin–orbit coupling, which is left out, narrows the least direct gap by 0.24 eV, and may move the onsets by as much. The Abbe number would be lower, with the edge so near to blue light. A solar cell's efficiency could be far from this one."]}, "run_times": {"this_property": ["HSE06 single point with band energies (8 atoms, 32 k-points, bands at 1 k-point): 10 s on 16 vCPUs (AMD EPYC).", "r²SCAN+rVV10 single point with independent-particle optics (8 atoms, 4×4×4 k-mesh, 105 bands, k·p interpolation between the k-points): 74 s on 4 vCPUs (Intel Xeon).", "r²SCAN+rVV10 single point with independent-particle optics (8 atoms, 4×4×4 k-mesh, 1 k-point for the optics, 21 empty bands): 33 s on 4 vCPUs (Intel Xeon).", "Together these used 9.8 vCPU-minutes."]}}